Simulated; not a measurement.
{"material": "amorphous Ti₀.₆Ga₀.₄O₁.₈ on 4H-SiC", "family": "amorphous insulators on GaN and silicon carbide", "design": {"channel": "4H-SiC", "host": "Ti", "guest": "Ga", "share": 0.4, "nitrogen": 0}, "what": "one cell of amorphous Ti₀.₆Ga₀.₄O₁.₈", "formula": "Ga16Ti24O72", "method": "Quenched from the melt with the learned potential PET-MAD, which also gave the vibrations, and relaxed with its cell in r²SCAN (our DFT code). The gap with vibrations is from one snapshot, so its difference from the gap at rest is noisy. A gap is at Γ. It passes over one filled level for every 20 anions, and up to as many empty ones that are spread over fewer than ten atoms. The optical permittivity is from r²SCAN in VASP.", "check_against_measurements": {"summary": "Barriers for holes were compared with 18 photoemission values from three groups, mostly of simple oxides on GaN. A change of insulator within one group's values was 0.63 eV off, against 1.03 eV for predicting no change, but among the metal oxides alone it was hardly better than predicting no change. Barriers for electrons failed the same check (1.6 eV off, no better than no change), and oxynitrides, the interface's own dipole and the other properties are unchecked.", "properties": {"barrier for holes": {"bar": "missed, with an error in a change of 0.63 eV, where 0.5 was allowed and predicting no change gives 1.03", "least_change_taken_as_resolved": "0.65 eV"}}, "failed": {"barrier for electrons": "an error in a change of 1.63 eV, against a bar of 0.50 and 1.60 for predicting no change"}}, "known_limit": "Against 12 measured cases on GaN and SiC, ten of this method's conduction edges were within about 0.8 eV, as often high as low. MgO's was about 3 eV too low, and that of an oxide of Al and Ti 1.5 eV too high. So a change in the barrier for electrons between insulators was no better than predicting none.", "caveats": ["By our own rule, a cell is partly crystallised if its cations' strongest Bragg peak is over half a perfect crystal's. Glassy ones have 0.15 to 0.4 of it, and some lie between.", "The hybrid's gaps of these glasses can miss those of real films by about 2 eV either way. Silica's is 9.9 eV against a measured 8.9 (Afanas'ev and Stesmans, 2000), and MgO's barriers on GaN are 2.3 eV for holes and 0.1 for electrons, against a measured 1.2 and 2.8 (Supardan and colleagues, 2019)."], "quench_ps": 14.7, "partly_crystallised": false, "density_g_cm3": 3.767, "optical_permittivity_zz": 3.978, "gap_ev": {"r2scan": 3.58, "hse06": 4.756, "dielectric_dependent_pbe0": 5.54, "dielectric_dependent_pbe0_with_vibrations": 5.317}, "cations": {"Ga": {"anions_around": 4.375, "median_bond_angstrom": 1.88}, "Ti": {"anions_around": 5.375, "median_bond_angstrom": 1.931}}, "largest_force_left_ev_angstrom": 0.023, "structure_from_learned_potential": {"lattice_angstrom": [[11.524, 0.0, 0.0], [0.0, 11.524, 0.0], [0.0, 0.0, 11.524]], "sites_fractional": [["O", 0.3137, 0.9576, 0.7179], ["O", 0.4531, 0.6629, 0.6976], ["O", 0.6471, 0.4352, 0.3957], ["Ti", 0.1466, 0.9683, 0.341], ["O", 0.8955, 0.2925, 0.4747], ["Ti", 0.6139, 0.4556, 0.2301], ["Ti", 0.4864, 0.9131, 0.9982], ["O", 0.2498, 0.741, 0.8327], ["Ti", 0.3299, 0.9542, 0.5503], ["O", 0.3933, 0.0962, 0.5352], ["O", 0.1958, 0.1994, 0.1182], ["O", 0.3304, 0.4667, 0.6413], ["O", 0.4926, 0.8169, 0.3208], ["O", 0.312, 0.9515, 0.3803], ["O", 0.6055, 0.0542, 0.6983], ["Ti", 0.6009, 0.5902, 0.4496], ["Ga", 0.975, 0.0734, 0.8595], ["Ti", 0.7498, 0.9978, 0.709], ["O", 0.6382, 0.1938, 0.5063], ["Ti", 0.4103, 0.3717, 0.7343], ["O", 0.1258, 0.6515, 0.0229], ["Ga", 0.7956, 0.2148, 0.1979], ["Ga", 0.3531, 0.6094, 0.5768], ["Ti", 0.9444, 0.7202, 0.0466], ["O", 0.0762, 0.5997, 0.4845], ["O", 0.9925, 0.0134, 0.3988], ["O", 0.0121, 0.7799, 0.1679], ["O", 0.411, 0.1945, 0.748], ["Ga", 0.583, 0.8627, 0.4645], ["O", 0.9897, 0.7691, 0.9016], ["O", 0.4609, 0.8672, 0.5674], ["O", 0.3054, 0.6776, 0.2252], ["Ga", 0.8034, 0.4547, 0.0513], ["O", 0.6729, 0.7309, 0.4873], ["O", 0.8162, 0.1318, 0.3327], ["O", 0.2636, 0.7428, 0.5843], ["Ti", 0.2918, 0.4954, 0.2121], ["O", 0.6358, 0.5228, 0.5961], ["Ga", 0.7156, 0.0755, 0.4367], ["O", 0.3139, 0.38, 0.8596], ["O", 0.469, 0.8326, 0.8582], ["Ga", 0.7208, 0.1113, 0.9754], ["O", 0.5091, 0.3197, 0.6071], ["O", 0.1816, 0.9687, 0.1889], ["O", 0.8554, 0.0872, 0.6247], ["Ti", 0.4693, 0.6916, 0.226], ["Ti", 0.8163, 0.7835, 0.5749], ["Ga", 0.6894, 0.3413, 0.8152], ["Ga", 0.1147, 0.7569, 0.5181], ["O", 0.216, 0.1694, 0.8957], ["O", 0.4684, 0.9911, 0.144], ["O", 0.7613, 0.3742, 0.1827], ["Ti", 0.6536, 0.6806, 0.0053], ["O", 0.0324, 0.3425, 0.004], ["Ti", 0.9861, 0.1734, 0.3857], ["Ti", 0.9913, 0.5576, 0.6049], ["O", 0.4462, 0.6044, 0.4471], ["O", 0.0445, 0.1664, 0.5608], ["O", 0.1523, 0.1439, 0.357], ["O", 0.8549, 0.1754, 0.0524], ["O", 0.6635, 0.534, 0.0704], ["O", 0.0727, 0.5082, 0.8773], ["O", 0.5528, 0.4355, 0.8003], ["O", 0.6123, 0.9846, 0.9638], ["Ti", 0.9751, 0.3797, 0.8484], ["Ga", 0.2049, 0.0447, 0.0473], ["O", 0.283, 0.3746, 0.3046], ["O", 0.5787, 0.0069, 0.3761], ["O", 0.1277, 0.5461, 0.2164], ["O", 0.775, 0.8388, 0.7131], ["O", 0.5213, 0.7568, 0.0798], ["Ti", 0.0222, 0.0052, 0.5898], ["O", 0.9675, 0.837, 0.5546], ["Ga", 0.3244, 0.0795, 0.8206], ["O", 0.9278, 0.5521, 0.0738], ["Ti", 0.2808, 0.2899, 0.9808], ["O", 0.2442, 0.4305, 0.0723], ["O", 0.9807, 0.4068, 0.6793], ["Ti", 0.1073, 0.6758, 0.8539], ["O", 0.8199, 0.4161, 0.894], ["O", 0.9764, 0.2389, 0.2359], ["O", 0.614, 0.6196, 0.2844], ["O", 0.6583, 0.6544, 0.8545], ["Ti", 0.9159, 0.2541, 0.6216], ["O", 0.5373, 0.3221, 0.2174], ["O", 0.7284, 0.9372, 0.5202], ["Ga", 0.5848, 0.5821, 0.7368], ["O", 0.1624, 0.9478, 0.5332], ["Ti", 0.0902, 0.5021, 0.0567], ["O", 0.1318, 0.8023, 0.3626], ["O", 0.6565, 0.1405, 0.1378], ["O", 0.8523, 0.6292, 0.5876], ["O", 0.0623, 0.655, 0.702], ["O", 0.3996, 0.1476, 0.2736], ["Ti", 0.4434, 0.9853, 0.2971], ["Ga", 0.0171, 0.2007, 0.0852], ["Ti", 0.3685, 0.7968, 0.7498], ["Ga", 0.2558, 0.2231, 0.2708], ["O", 0.7566, 0.3191, 0.6703], ["Ga", 0.1412, 0.7092, 0.2323], ["O", 0.4174, 0.2303, 0.0276], ["O", 0.6449, 0.2311, 0.9093], ["O", 0.3354, 0.9926, 0.962], ["O", 0.0446, 0.9954, 0.7412], ["O", 0.9658, 0.2272, 0.8034], ["Ti", 0.5121, 0.1575, 0.6161], ["Ga", 0.6562, 0.3565, 0.5432], ["O", 0.7848, 0.7492, 0.0464], ["O", 0.0476, 0.0604, 0.0025], ["Ti", 0.5053, 0.1851, 0.1498], ["O", 0.8158, 0.0387, 0.8556], ["O", 0.4536, 0.5235, 0.1914]]}, "structure_after_r2scan": {"lattice_angstrom": [[11.233, 0.172, -0.136], [0.172, 11.51, 0.113], [-0.136, 0.113, 11.653]], "sites_fractional": [["O", 0.3354, 0.9486, 0.7262], ["O", 0.4599, 0.6643, 0.6998], ["O", 0.6448, 0.431, 0.3932], ["Ti", 0.1462, 0.9712, 0.3469], ["O", 0.8954, 0.2965, 0.4759], ["Ti", 0.6098, 0.4566, 0.229], ["Ti", 0.4858, 0.9146, 0.0094], ["O", 0.2602, 0.7388, 0.8441], ["Ti", 0.3377, 0.9392, 0.555], ["O", 0.3917, 0.0871, 0.5376], ["O", 0.196, 0.1946, 0.1199], ["O", 0.3239, 0.478, 0.6422], ["O", 0.4958, 0.817, 0.3213], ["O", 0.314, 0.9453, 0.3864], ["O", 0.6036, 0.0511, 0.7022], ["Ti", 0.6083, 0.5892, 0.4456], ["Ga", 0.9816, 0.0721, 0.8602], ["Ti", 0.7534, 0.9977, 0.7108], ["O", 0.6328, 0.1899, 0.5086], ["Ti", 0.4036, 0.3733, 0.7317], ["O", 0.1263, 0.6519, 0.0202], ["Ga", 0.7945, 0.2203, 0.1919], ["Ga", 0.3583, 0.6182, 0.5771], ["Ti", 0.9302, 0.7244, 0.035], ["O", 0.0813, 0.6009, 0.4867], ["O", 0.9882, 0.0199, 0.4033], ["O", 0.9994, 0.7816, 0.157], ["O", 0.3998, 0.1956, 0.7432], ["Ga", 0.5954, 0.8607, 0.4557], ["O", 0.9837, 0.7711, 0.8926], ["O", 0.4775, 0.8608, 0.5608], ["O", 0.2959, 0.6791, 0.2314], ["Ga", 0.7857, 0.4674, 0.0395], ["O", 0.6884, 0.7266, 0.482], ["O", 0.8103, 0.1453, 0.3337], ["O", 0.2696, 0.7553, 0.58], ["Ti", 0.2853, 0.4976, 0.2155], ["O", 0.6426, 0.5166, 0.5909], ["Ga", 0.7171, 0.0773, 0.4365], ["O", 0.3089, 0.383, 0.8593], ["O", 0.4985, 0.7994, 0.8839], ["Ga", 0.7208, 0.1084, 0.9747], ["O", 0.5006, 0.3203, 0.605], ["O", 0.1864, 0.9657, 0.1961], ["O", 0.8595, 0.0875, 0.6269], ["Ti", 0.4659, 0.6931, 0.229], ["Ti", 0.8212, 0.7825, 0.5829], ["Ga", 0.6891, 0.3331, 0.8107], ["Ga", 0.1144, 0.7584, 0.5181], ["O", 0.2113, 0.1709, 0.8931], ["O", 0.4636, 0.9953, 0.1453], ["O", 0.7551, 0.3806, 0.1711], ["Ti", 0.6341, 0.6916, 0.9802], ["O", 0.0462, 0.3388, 0.9972], ["Ti", 0.9818, 0.1797, 0.386], ["Ti", 0.0072, 0.5556, 0.6118], ["O", 0.4503, 0.6087, 0.449], ["O", 0.051, 0.1674, 0.5652], ["O", 0.1517, 0.1448, 0.3583], ["O", 0.8547, 0.1802, 0.0484], ["O", 0.6443, 0.5479, 0.0613], ["O", 0.061, 0.5145, 0.8776], ["O", 0.5499, 0.4322, 0.7946], ["O", 0.6115, 0.9836, 0.9694], ["Ti", 0.9744, 0.3787, 0.8482], ["Ga", 0.209, 0.0387, 0.0549], ["O", 0.2773, 0.375, 0.3073], ["O", 0.5857, 0.0059, 0.3668], ["O", 0.1164, 0.5503, 0.2129], ["O", 0.7744, 0.8378, 0.7168], ["O", 0.5126, 0.7615, 0.0926], ["Ti", 0.026, 0.0089, 0.5959], ["O", 0.9718, 0.8396, 0.5632], ["Ga", 0.3183, 0.0791, 0.8179], ["O", 0.9166, 0.5576, 0.0634], ["Ti", 0.2695, 0.2926, 0.977], ["O", 0.2429, 0.4328, 0.0764], ["O", 0.9893, 0.4034, 0.6812], ["Ti", 0.1089, 0.6783, 0.8554], ["O", 0.8156, 0.4111, 0.8927], ["O", 0.9733, 0.2406, 0.2321], ["O", 0.6176, 0.6178, 0.2838], ["O", 0.6771, 0.6368, 0.8448], ["Ti", 0.9209, 0.2557, 0.6234], ["O", 0.5332, 0.3221, 0.2153], ["O", 0.7349, 0.9379, 0.5214], ["Ga", 0.5954, 0.5733, 0.7295], ["O", 0.1648, 0.9517, 0.5329], ["Ti", 0.0851, 0.5056, 0.0543], ["O", 0.1178, 0.8059, 0.3629], ["O", 0.6575, 0.1412, 0.1333], ["O", 0.8632, 0.6286, 0.6056], ["O", 0.0856, 0.6545, 0.7009], ["O", 0.3992, 0.1475, 0.2776], ["Ti", 0.441, 0.9848, 0.299], ["Ga", 0.0184, 0.1998, 0.0843], ["Ti", 0.3847, 0.7912, 0.7729], ["Ga", 0.2524, 0.2252, 0.2719], ["O", 0.757, 0.3139, 0.6685], ["Ga", 0.1297, 0.7142, 0.2349], ["O", 0.4112, 0.2282, 0.027], ["O", 0.6376, 0.2223, 0.8985], ["O", 0.3318, 0.9844, 0.9584], ["O", 0.0587, 0.9961, 0.7463], ["O", 0.9643, 0.2261, 0.8036], ["Ti", 0.5051, 0.1562, 0.6178], ["Ga", 0.6509, 0.3508, 0.5401], ["O", 0.7676, 0.757, 0.0292], ["O", 0.0498, 0.0562, 0.0055], ["Ti", 0.5025, 0.1859, 0.1511], ["O", 0.8197, 0.0354, 0.8569], ["O", 0.4484, 0.5267, 0.1961]]}, "run_times": ["r²SCAN and HSE06 on the channel's crystal in our DFT code (8 atoms): 8 s on 16 vCPUs (Intel Xeon).", "melt, quench and vibrations of the glass with PET-MAD, 6 runs (112 atoms): 2,426 to 2,593 s each on 4 vCPUs (AMD EPYC).", "r²SCAN relaxation of the glass in our DFT code, 6 runs (112 atoms): 169 to 519 s each on 16 vCPUs (AMD EPYC).", "levels of the glass in our DFT code, once with HSE06 and twice with dielectric-dependent PBE0, 6 runs (112 atoms): 354 to 638 s each on 16 vCPUs (AMD EPYC).", "melt and quench of the insulator on the channel with PET-MAD, 10 runs (278 atoms): 991 to 1,732 s each on 16 vCPUs (AMD EPYC, Intel Xeon).", "r²SCAN relaxation of the stack in our DFT code, 10 runs (374 atoms): 245 to 573 s each on 16 vCPUs (Intel Xeon)."]}